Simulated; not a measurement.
{"formula": "PtAuSe4", "space_group": "C2/m", "property": "relaxed structure and formation energy", "method": {"name": "r²SCAN+rVV10", "program": "dft", "known_error": "On layered crystals in our tests, it missed measured formation enthalpies by 0.08 eV per atom and volumes by 1.9% on average. Its competing phases and elements may have used any of our builds. Put on one zero, their energies agreed within 0.13 meV per atom in nine of ten, but about one magnetic run in fifty ended in another state."}, "notes": ["A learned potential took the relaxation's first steps, and DFT finished it. No distortion of lower symmetry was looked for, except any that an order of spins or orbitals brings, so the crystal may be unstable against one.", "The values with spin–orbit coupling rest on a further run, with no atom moved. All the others leave it out.", "The hull is built from a list of measured and predicted phases of these elements, in the same method. Most of those were relaxed by a learned potential and then loosely by DFT, which in a few left the potential's cell as it was.", "In our tests the cohesive energies of 22 transition metals missed by 0.4 eV per atom on average, and a compound carries its elements' errors in proportion.", "The states at the Fermi level are averaged over about 0.1 eV.", "A label such as Se1 counts that element's sites, in the structure's order.", "The formation energy is relative to fcc Pt, fcc Au and trigonal Se.", "Our list of phases has no other structure of this formula, so none was compared."], "values": {"formation_energy_eV_per_atom": -0.204, "energy_above_hull_meV_per_atom": 47, "cohesive_energy_eV_per_atom": 3.66, "band_gap_eV": 0.0, "states_at_fermi_level_per_eV_per_atom": 0.32, "unenhanced_sommerfeld_coefficient_mJ_per_K2_per_mol_of_atoms": 0.76, "density_g_per_cm3": 9.51, "volume_Å3_per_atom": 20.6, "magnetic_order": "none", "formation_energy_with_spin_orbit_eV_per_atom": -0.203, "band_gap_with_spin_orbit_eV": 0.0, "states_at_fermi_level_with_spin_orbit_per_eV_per_atom": 0.32, "dimensions_of_bonding": 2, "is_polar": false, "nearest_neighbours_Å": {"Pt–Se": 2.52, "Au–Se": 2.54}, "neighbours": {"Pt": "6 Se at 2.52 Å [PtSe₆ octahedron, angles 83 to 97°]", "Au": "6 Se (2 at 2.54 and 4 at 2.71 Å) [AuSe₆ octahedron, angles 81 to 99°]", "Se1": "1 Pt at 2.52 Å, 2 Au at 2.71 Å and 2 Se at 2.87 Å", "Se2": "2 Pt at 2.52 Å and 1 Au at 2.54 Å"}, "shortest_distances_of_other_pairs_Å": {"Pt–Pt": 3.79, "Au–Au": 3.79, "Pt–Au": 3.83}, "lowest_mixture_of_other_formulas": [{"formula": "PtSe2", "space_group": "P-3m1", "share_of_atoms": 0.5, "formation_energy_eV_per_atom": -0.443, "structure_is_from": "the Materials Project"}, {"formula": "AuSe", "space_group": "C2/m", "share_of_atoms": 0.333, "formation_energy_eV_per_atom": -0.088, "structure_is_from": "the Materials Project"}, {"formula": "Se", "share_of_atoms": 0.167}], "energy_above_that_mixture_meV_per_atom": 47}, "structure": {"cell": {"a": 11.764, "b": 3.79, "c": 6.665, "beta": 123.72}, "sites": [["Pt", "2a", 0, 0, 0], ["Au", "2d", 0, 0.5, 0.5], ["Se", "4i", 0.1488, 0, 0.837], ["Se", "4i", 0.3737, 0, 0.7094]], "relaxed_in": "r²SCAN+rVV10", "before_relaxation": {"source": "a calculated one from the Alexandria database", "space_group": "C2/m", "cell": {"a": 11.887, "b": 3.83, "c": 6.789, "beta": 123.52}, "sites": [["Pt", "2a", 0, 0, 0], ["Au", "2d", 0, 0.5, 0.5], ["Se", "4i", 0.1508, 0, 0.8429], ["Se", "4i", 0.376, 0, 0.7114]]}}, "notes_on_the_results": {"notes": ["Through its 6 Se, Pt shares edges with 2 Pt and 4 Au. Through its 6 Se, Au shares edges with 4 Pt and 2 Au.", "The strongest bonds, judged by their lengths, form layers, and the shortest contact between those is Se–Se at 2.87 Å.", "No lower state came from starting with parallel spins."]}, "run_times": {"relaxation_and_ground_state": ["The learned potential PET-MAD, first guess at the structure, which DFT may not use (6 atoms): 13 s on 4 vCPUs (AMD EPYC).", "r²SCAN+rVV10 single point, 2 runs (6 atoms): 11 s (72 k-points, spin-polarised) and 12 s (288 k-points, light settings) on 4 vCPUs (AMD EPYC).", "r²SCAN+rVV10 single point, 2 runs (6 atoms, 288 k-points, spin-polarised, light settings): 8 to 9 s each on 16 vCPUs (AMD EPYC).", "r²SCAN+rVV10 relaxation, 2 runs (6 atoms): 16 s (288 k-points, 9 steps) and 20 s (735 k-points, 6 steps) on 16 vCPUs (AMD EPYC).", "r²SCAN+rVV10 single point with band energies (6 atoms, 384 k-points, bands at 502 k-points): 10 s on 16 vCPUs (AMD EPYC).", "r²SCAN+rVV10 single point with density of states (6 atoms, 144 k-points, 1,152-point k-mesh for the density of states): 8 s on 16 vCPUs (AMD EPYC).", "r²SCAN+rVV10+SOC single point with density of states (6 atoms, 144 k-points, 1,152-point k-mesh for the density of states): 27 s on 16 vCPUs (AMD EPYC).", "Together these used 29 vCPU-minutes."]}}